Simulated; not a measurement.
{"formula": "HfTiZn2In", "space_group": "Amm2", "property": "barrier to an atom's migration", "of": {"atom": "Zn", "mechanism": "interstitial", "path": "the easiest that leads in all three directions"}, "method": {"name": "r²SCAN in a supercell, on paths from nudged elastic bands in the learned potential PET-MAD", "program": "The DFT code, with UPET 0.3.1 and ASE 3.30 for the paths", "known_error": ""}, "notes": ["The barrier is the least energy, above the lowest form of one isolated interstitial, at which the hops that were found join into one network in three directions. The energy to make the interstitial, its binding to other defects, and zero-point motion are left out.", "The supercell has 45 atoms and repeats every 9.2 Å, with the crystal's lattice held. The interstitial is neutral, since the crystal is a metal.", "The potential's own figures, the hops' lengths and the size corrections come from structures that the learned potential PET-MAD relaxed and DFT didn't. The potential was trained on r²SCAN.", "Each energy has its own size correction, for the strain between the defect and its periodic copies, which the potential finds in a cell of 270 atoms.", "An element's sites are numbered in the order in which the structure lists them.", "The search follows a limited number of forms and hops, and can miss a lower path.", "Fixed settings of the search for hops, unless a run says otherwise: BFGS relaxes the defect's forms to 0.015 eV/Å or for 150 steps, whichever comes first. Each hop is first relaxed halfway along, in up to 5 of the roomiest ways past the atoms in between. Only hops that may bear on a barrier, and a few more, get a band, by one of those ways. Another way gets one only if its middle lies below that band's top, so a lower way can be missed. A band starts with 5 to 9 images between its ends, and has springs of 1 eV/Å² and the improved tangent. FIRE moves it to 0.3 eV/Å or for 25 steps, and then, with its top image climbing and looser limits for the others, to 0.04 eV/Å or for 80 steps. A band that passes a resting place is split there. A top image that hasn't settled is then moved on its own, by BFGS. A hop is given up if its ends relax to other places, if over 0.12 eV/Å is left on its top image, or if an atom jumps over 2.2 Å between images. In a larger cell BFGS relaxes each form and saddle to 0.01 eV/Å or for 110 steps, with a saddle kept from moving along its unstable mode, or along its band if none is found. It counts as lost there if its fastest atom's distance to one of its 4 nearest neighbours changes by over 0.3 Å. Any band still running 120 minutes into the search is stopped, and so is any relaxation at 180 minutes.", "Fixed settings of the denser bands in PET-MAD: up to 12 hops that still have no saddle, and may decide the easiest path or the barrier that was asked for, get such bands from two starts, and keep the lower. Those have 7 to 35 images between their ends, whatever number the run has set, and springs of 5 eV/Å². FIRE moves them whole for up to 250 steps, and only then do their top images climb, by BFGS. They are given up 220 minutes into the search, and in this potential the search's other two limits on time are 180 minutes longer than usual.", "Fixed settings of DFT's correction of a hop: it takes up to 10 quasi-Newton steps, which start from the potential's force constants and move no atom over 0.2 Å. They end once the next is predicted to change the energy by under 0.02 eV, or 0.06 after the last that is allowed, and that change is added. A saddle whose first forces reach 0.15 eV/Å (rms) is also tested by a step off it, if any step is left.", "The values leave out spin–orbit coupling."], "caution": "Some of these results are doubtful; see the notes after them.", "structure": {"cell": {"a": 3.079, "b": 4.237, "c": 13.39}, "sites": [["Hf", "2a", 0, 0, 0], ["Ti", "2a", 0, 0, 0.2414], ["Zn", "2b", 0.5, 0, 0.4143], ["Zn", "2b", 0.5, 0, 0.8206], ["In", "2b", 0.5, 0, 0.6233]], "relaxed_in": "r²SCAN", "starting_structure": "a calculated one from the Open Quantum Materials Database"}, "values": {"barrier_in_all_three_directions_eV": 1.76, "hops_calculated_in_DFT": [{"between": "form D and form C", "length_Å": 5.09, "direction": "in the bc plane", "saddle_above_the_lowest_form_eV": 1.76}], "energy_above_the_lowest_form_eV": {"form B": 0.0, "form A": 0.02}, "neighbours_of_the_moving_atom": {"at_the_limiting_saddle": "2 In at 2.38 to 2.62 Å, 2 Hf at 2.42 to 2.82 Å and 1 Ti at 2.52 Å", "nearest_other_atom_there": "Zn at 2.64 Å", "nearest_In_there_had_they_not_moved": "1.81 to 2.49 Å"}, "size_correction_in_the_barrier_eV": -0.02, "by_the_learned_potential_alone": {"barrier_in_all_three_directions_eV": 1.38, "energies_along_the_limiting_hop_without_size_correction_eV": [0.18, 0.64, 1.04, 0.5, 0.23, 0.71, 1.41, 1.05, 0.86, 0.99, 0.8, 0.42, 0.17], "limiting_hop_bows_by_Å": 2.0}}, "ground_state": {"method": "r²SCAN", "program": "dft", "energy_above_hull_meV_per_atom": 33, "magnetic_order": "none"}, "notes_on_the_results": {"notes": ["As the potential relaxes it, without DFT, the interstitial can rest in several forms. Form A is at (0.00, 0.00, 0.82), with 2 Zn at 2.24 Å, 2 Ti at 2.58 Å and 1 Hf at 2.60 Å. Form B, which is 0.02 eV higher, is a pair of Zn atoms 2.21 Å apart, in place of one on a site of Zn2. Form C, which is 0.25 eV higher, is at (0.00, 0.50, 0.88), with 4 Zn at 2.25 to 2.63 Å and 1 Ti at 2.38 Å. Form D, which is 0.19 eV higher, is at (0.00, 0.25, 0.75), with 4 Zn at 2.43 to 2.82 Å, 1 Ti at 2.46 Å and 2 In at 2.68 Å (1 atom of Ti has moved 1.5 Å).", "The path passes a resting place that DFT didn't calculate, and that the potential, on a structure that it alone relaxed, puts within 0.23 eV of the lowest form. If DFT had it lower than that form, the barrier would be higher by the difference. The path also needs 3 other kinds of hop, with lower saddles, which this calculation left to the potential.", "In the potential, and before any correction for the cell's size, the limiting hop has a resting place on the way, 1.18 eV below the saddle.", "On the potential's interstitial and saddle, r²SCAN found forces of 0.11 eV/Å (rms). Relaxing them in r²SCAN moved atoms by up to 0.13 Å. That took 1 step for the interstitial and 1 step for the saddle.", "Of 40 candidate hops, the potential has a finished band for 26. The search dropped 13 of the 40 beforehand, for lying over about 5 eV halfway or for sliding to another resting place. With no correction for the cell's size, it has the limiting hop's top at 1.41 eV. The lowest hops that this calculation left to the potential are one from form B to form A, of 1.11 Å along a, with its top at 0.03 eV; one from form A to form D, of 1.44 Å, at 0.34 eV; one from form C to form C, in which 2 atoms move together, by 1.61 and 1.61 Å, at 0.35 eV. Those with no finished band include one from form B to form B, in which 4 atoms move, by 2.71, 2.70, 1.10 and 1.10 Å, whose roughly relaxed middle lies at 2.37 eV.", "The easiest path, which crosses the crystal along a, takes 0.02 eV, by a calculation that rests partly on structures which only the potential relaxed.", "In the supercell the potential has 0.03 eV for the saddle that limits its own easiest path, and on the same structures, with no atom moved, a second potential, PET-OMat, has 0.00 eV."]}, "run_times": {"this_property": ["The learned potential PET-MAD, relaxations and nudged elastic bands for an interstitial's hops, then single points of the smaller cell in PET-OMat (46 atoms, at least 26 paths, minima and saddles relaxed again with 271 atoms): 75 min on 16 vCPUs (Intel Xeon).", "The learned potential PET-MAD, finite-difference Hessian to precondition DFT's steps, 3 runs (46 atoms): 30 to 45 s each on 4 vCPUs (AMD EPYC), summing to 1.8 min.", "r²SCAN single point, 6 runs (46 atoms, 105 k-points): 44 s to 3.6 min each on 16 vCPUs, summing to 12 min.", "Together these used 23 vCPU-hours."]}}